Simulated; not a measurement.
{"formula": "CsAgB2Cl8", "space_group": "P-3", "property": "spin–orbit splittings at the band edges", "method": {"name": "r²SCAN with spin–orbit coupling", "program": "dft", "known_error": "In our tests on 11 semiconductors with no atom heavier than tellurium, r²SCAN's split-off energies were typically 5% under the measured ones (in Carrier and Wei, arXiv:cond-mat/0403409), while its gaps are usually too narrow, and its spin splittings have had only one test against measurement (Sakano et al., arXiv:1205.3005)."}, "notes": ["The bands, and so the gap, were made self-consistent with spin–orbit coupling, with no atom moved.", "The crystal has an inversion, which with time reversal keeps every level twofold, so no band's spins are split.", "Coordinates of k are in the reciprocal axes of the conventional cell.", "The remaining notes are on the crystal's structure and ground state.", "r²SCAN+rVV10 puts Cu's and Ag's filled d levels too high, so such a compound's gap is typically 1 to 2 eV too narrow, and can close."], "values": {"r²SCAN_gap_without_the_coupling_eV": 4.65, "r²SCAN_gap_with_the_coupling_eV": 4.63, "valence_top_at": "near k = (0, 0.48, 0.21)", "conduction_bottom_at": "Γ", "valence_spin_splitting_meV": 0, "valence_spin_splitting_coefficient_α_eV_Å": 0, "conduction_spin_splitting_meV": 0, "conduction_spin_splitting_coefficient_α_eV_Å": 0}, "structure": {"cell": {"a": 6.061, "c": 8.968}, "sites": [["Cs", "1a", 0, 0, 0], ["Ag", "1b", 0, 0, 0.5], ["B", "2d", "1/3", "2/3", 0.2527], ["Cl", "2d", "1/3", "2/3", 0.0457], ["Cl", "6g", 0.0328, 0.3853, 0.3195]], "relaxed_in": "r²SCAN+rVV10", "starting_structure": "a calculated one from the Alexandria database"}, "ground_state": {"method": "r²SCAN+rVV10", "program": "dft", "energy_above_hull_meV_per_atom": 12, "magnetic_order": "none"}, "notes_on_the_results": {"notes": ["Without the coupling, neither edge is a threefold level that lies clear of the other bands, so no split-off energy is given."]}, "run_times": {"this_property": ["r²SCAN single point, 2 runs (12 atoms): 3 s (36 k-points) and 5 s (144 k-points) on 4 vCPUs (AMD EPYC).", "r²SCAN single point with band energies, 2 runs (12 atoms, 36 k-points): 9 s (bands at 19 k-points) and 12 s (bands at 38 k-points) on 4 vCPUs (Intel Xeon).", "r²SCAN+SOC single point with band energies (12 atoms, 36 k-points, with a search for the band edges over many further k-points): 14 s on 16 vCPUs (Intel Xeon).", "Together these used 5.7 vCPU-minutes."]}}